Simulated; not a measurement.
{"formula": "V2Cr4Zn3C3", "space_group": "C2/c", "property": "Bader charges", "method": {"name": "r²SCAN, with Bader's analysis of the density", "program": "our DFT code", "known_error": "In our tests on over 100 crystals, our DFT code's and VASP's mean charges of an element differed by 0.01 e in the median, and by about 0.3 e at most, in perchlorates, where our DFT code's match a calculation with all the electrons."}, "notes": ["A Bader charge is not an oxidation state: in a salt it's usually smaller, and in an alloy it also counts how the atoms share the space.", "Our own script averages the atoms' charges, and gives any maximum of the density on a bond between two like atoms of a non-metal or metalloid to those atoms.", "Electrons between the atoms, as in an electride, count as an atom's unless the density has a maximum there.", "The remaining notes are on the crystal's structure and ground state.", "r²SCAN puts the magnetic metals Cr, Fe and Co too low in energy beside many of their compounds, so one that has been made can seem unstable, most of all where that element is among its competing phases.", "r²SCAN can give a metal moments that are too large, or that the real one lacks, and can choose the wrong order."], "structure": {"cell": {"a": 8.644, "b": 4.993, "c": 13.116, "beta": 102.74}, "sites": [["V", "8f", 0.0547, 0.0837, 0.9121], ["Cr", "8f", 0.1102, 0.4165, 0.082], ["Cr", "8f", 0.2231, 0.4158, 0.418], ["Zn", "4e", 0, 0.5634, 0.25], ["Zn", "8f", 0.1758, 0.0925, 0.2495], ["C", "4c", 0.25, 0.25, 0], ["C", "8f", 0.0828, 0.2488, 0.5]], "relaxed_in": "r²SCAN", "starting_structure": "a calculated one from the Open Quantum Materials Database"}, "values": {"mean_charges_e": {"V": 1.25, "Cr": 0.91, "Zn": -0.4, "C": -1.64}, "mean_basin_volumes_Å3": {"V": 9.7, "Cr": 10.1, "Zn": 16.2, "C": 9.8}}, "ground_state": {"method": "r²SCAN", "program": "our DFT code", "energy_above_hull_meV_per_atom": 116, "magnetic_order": "antiferromagnetic"}, "run_times": {"this_property": ["Our DFT code, r²SCAN single point with Bader charges (24 atoms, 363 k-points, spin-polarised): 7.8 min on 16 vCPUs (Intel Xeon)."]}}